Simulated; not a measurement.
{"formula": "Ce2Sm2C2I2Br3", "space_group": "C2/m", "property": "orbital make-up of the electronic states", "method": {"name": "r²SCAN+rVV10, with Löwdin's projections of the states", "program": "our DFT code", "known_error": "In our tests on 61 crystals, our DFT code and VASP agreed within 0.05 eV on a centre and 1 point on a share nine times in ten, but another choice of orbitals often changes a share by 10 to 60% of itself, and typically moves a centre by 0.1 eV, or by 0.3 for an early metal's d and 0.7 for a metal's p."}, "notes": ["Our DFT code projects the states on free atoms' orbitals, made orthogonal by Löwdin's method, and our own script averages over energy, so counts and shares are approximate.", "A shell's centre is the mean energy of the middle 80% of its filled states, over all its element's atoms, and its marks are the means around their 10% and 90% points. Its count includes its share of the bonds, so a formally empty shell has one too.", "Densities of states are of both spins, and are converged to about 5%, except beside narrow peaks and in dips. Those at the Fermi level are averaged over about 0.1 eV, so beside a steep edge they take in its tail.", "The rest of the states lies in shells that aren't named, such as most elements' outer s, or in no orbital, as between the atoms. Most metals' empty p shells aren't projected on, so their neighbours' counts and shares take in part of that weight.", "The d shells of Ce and Sm are wide enough to take in part of the neighbours' states, so their weight in the filled states and at the Fermi level can be too high.", "These states are calculated without spin–orbit coupling, which would split Br 4p, Ce 4f and I 5p.", "The remaining notes are on the crystal's structure and ground state.", "Sm is calculated as trivalent, with its 4f electrons held in the core, so their moment and levels are left out. Its PAW file is pslibrary's, regenerated with an added f projector that was set by agreement with VASP.", "The ground state's values with spin–orbit coupling are our DFT code's without it, plus the changes that VASP finds in r²SCAN, since our DFT code can't add it with our PAW files that hold 4f electrons in the core.", "r²SCAN+rVV10 can give a metal moments that are too large, or that the real one lacks, and can choose the wrong order."], "caution": "The crystal's structure or ground state is in some doubt; see the notes after the results.", "values": {"filled_shells": {"Ce 5d": {"electrons_per_atom": 1.8, "centre_eV": -3.43, "lower_mark_eV": null, "upper_mark_eV": -0.6}, "Ce 4f": {"electrons_per_atom": 1.2, "centre_eV": -0.56, "lower_mark_eV": -2.1, "upper_mark_eV": -0.4}, "Sm 5d": {"electrons_per_atom": 2.1, "centre_eV": -3.74, "lower_mark_eV": null, "upper_mark_eV": -0.5}, "C 2p": {"electrons_per_atom": 3.1, "centre_eV": -4.06, "lower_mark_eV": null, "upper_mark_eV": -1.3}, "I 5p": {"electrons_per_atom": 5.2, "centre_eV": -4.87, "lower_mark_eV": -6.0, "upper_mark_eV": -3.8}, "Br 4p": {"electrons_per_atom": 5.3, "centre_eV": -5.26, "lower_mark_eV": -6.1, "upper_mark_eV": -4.4}}, "states_at_the_fermi_level_per_eV_per_atom": 0.18, "mean_states_per_eV_per_atom_in_ranges_from_the_fermi_level": {"−1.5 to 0 eV": 0.32, "−0.3 to 0 eV": 0.18, "0 to 0.3 eV": 0.3, "0 to 1.5 eV": 1.41}, "shares_at_the_fermi_level_percent": {"Sm 5d": 46, "Ce 5d": 26, "Ce 4f": 16, "Br 4p": 5, "I 5p": 3, "C 2p": 1, "the rest": 4}, "states_at_the_fermi_level_per_eV_per_atom_of_its_element": {"Ce 5d": 0.26, "Ce 4f": 0.16, "Sm 5d": 0.47, "C 2p": 0.012, "I 5p": 0.03, "Br 4p": 0.031}}, "structure": {"cell": {"a": 19.577, "b": 3.954, "c": 8.275, "beta": 103.21}, "sites": [["Ce", "4i", 0.4978, 0, 0.2968], ["Sm", "4i", 0.1541, 0, 0.5885], ["C", "4i", 0.0366, 0, 0.5194], ["I", "4i", 0.3307, 0, 0.6965], ["Br", "2a", 0, 0, 0], ["Br", "4i", 0.3371, 0, 0.1497]], "relaxed_in": "r²SCAN+rVV10", "starting_structure": "a calculated one from the Open Quantum Materials Database"}, "ground_state": {"method": "r²SCAN+rVV10", "program": "our DFT code", "energy_above_hull_meV_per_atom": 0, "magnetic_order_without_the_4f_moments_of_Sm": "ferromagnetic", "kind_of_order_is_decided_in_this_method": false}, "notes_on_the_results": {"notes": ["Part of Ce 5d lies far down, among the s bands, which pull its lower mark down to −8.0 eV, so that isn't given as a value.", "Part of Sm 5d lies far down, among the s bands, which pull its lower mark down to −7.9 eV, so that isn't given as a value.", "Part of C 2p lies far down, among the s bands, which pull its lower mark down to −8.5 eV, so that isn't given as a value.", "Energies are from the Fermi level, and states are counted down to −12 eV, or −17 for Ce 5d, Sm 5d, C 2p, I 5p and Br 4p. A shell may have gaps between its marks, so its centre is a mean and needn't be a level. Weight in a distant band can pull a mark far out, and the centre too.", "Within 1.5 eV of the Fermi level the density of states, per eV and atom and averaged over about 0.1 eV, is highest (3.70) at +1.45 eV. Within 1.5 eV of the Fermi level it is lowest (0.17) at −0.20 eV.", "The remaining notes are on the crystal's structure and ground state.", "r²SCAN leaves the 4f electron of trivalent Ce at the Fermi level, which can make an insulator a metal. A partly filled 4f shell has several states in r²SCAN, and a calculation can end in one that is up to 0.1 eV per atom above the lowest. Sm is really divalent in salts such as its diiodide, but is held trivalent here. This crystal's salt-forming anions can't take three electrons from each Sm, so it may really hold Sm²⁺, with another gap, volume and energy, or lie above a mixture that does.", "The magnetic order is undecided, since the lowest states are too close to rank with confidence."]}, "run_times": {"this_property": ["Our DFT code, r²SCAN+rVV10 single point with density of states, with its SCF unconverged (22 atoms, 100 k-points, 560-point k-mesh for the density of states, spin-polarised): 14 min on 16 vCPUs (Intel Xeon).", "Our DFT code, r²SCAN+rVV10 single point with density of states (22 atoms, 100 k-points, 560-point k-mesh for the density of states, spin-polarised): 24 min on 32 vCPUs (Intel Xeon).", "Together these used 17 vCPU-hours."]}}